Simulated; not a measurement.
{"formula": "C7H10Al3FNO12P3", "space_group": "P-1", "property": "point defect", "of": {"defect": "P vacancy", "site": ["P", "2i", 0.3496, 0.8316, 0.8609]}, "method": {"name": "r²SCAN+rVV10 supercell at one k-point, searched from several starting structures in PBEsol, corrected for its size, and set against HSE06's band edges", "program": "VASP 6.6.1, with our DFT code for the band edges and the permittivity, and pydefect 0.10.1 for the correction"}, "notes": ["Charges from +3 to −1 were calculated, in a supercell of 74 atoms whose images lie 9.1 Å apart. There, at one mean-value k-point, away from Γ, VASP relaxed 19 defect structures with PBEsol, and then, with r²SCAN+rVV10, the best at each charge that the defect held. A relaxation stops, often at its first step in the second functional, once it is predicted to gain under 4 meV more in the first or 8 meV in the second, and that gain is counted. One that runs out of steps may have up to 50 meV left. The size correction (after Kumagai and Oba) uses a static permittivity of 4.2 to 4.7 by axis. Of three sites it is on the one that is lowest at a charge of +1, by 0.20 and 0.21 eV in PBEsol. Its other charges were started only there, and on another site its levels may differ.", "The remaining notes are on the crystal's structure and ground state.", "The gap in r²SCAN+rVV10 is typically 20 to 30% too narrow, by our tests."], "caution": "Some of these results are doubtful; see the notes after them.", "values": {"host_band_gap_eV": 5.19, "stable_charges": [2, 1, 0, -1], "transition_levels": [{"charges": "+2/+1", "above_valence_band_eV": 0.84, "below_conduction_band_eV": 4.35}, {"charges": "+1/0", "above_valence_band_eV": 2.55, "below_conduction_band_eV": 2.63}, {"charges": "0/-1", "above_valence_band_eV": 3.57, "below_conduction_band_eV": 1.62}], "formation_energy_with_fermi_level_at_valence_band_top_eV": {"+2": 8.27, "+1": 9.1, "0": 11.66, "-1": 15.23}, "formation_energy_with_fermi_level_in_mid_gap_eV": 11.66, "growth_for_these_energies": {"chemical_potentials_from_elements_at_0_K_eV": {"P": -1.49}, "in_equilibrium_with": ["the phases into which the crystal would decompose, in its place", "elemental C", "solid CH₄ from the Materials Project", "solid AlPO₄ from the Materials Project", "solid (NH₄)₃Al₂(PO₄)₃ from the Materials Project", "solid Al₄(PO₄)₃(OH)₃ from the Materials Project", "solid NH₄Al₂(PO₄)₂(OH)·2H₂O from the Materials Project"]}, "opposite_growth": {"chemical_potentials_from_elements_at_0_K_eV": {"P": -0.39}, "in_equilibrium_with": ["the phases into which the crystal would decompose, in its place", "elemental C", "N₂ gas at 1000 K and 1 bar", "solid CH₄ from the Materials Project", "solid AlPO₄ from the Materials Project", "solid NH₄AlF₄ from the Materials Project", "solid (NH₄)₃Al₂(PO₄)₃ from the Materials Project", "solid (NH₄)₂Al(CH₂P₂O₆)F"], "adds_to_formation_energy_eV": 1.09}, "unpaired_electrons": {"+2": 1, "+1": null, "0": 1, "-1": 0}}, "structure": {"cell": {"a": 9.127, "b": 9.265, "c": 9.326, "alpha": 77.93, "beta": 88.15, "gamma": 87.01}, "sites": [["N", "2i", 0.1557, 0.1174, 0.2872], ["H", "2i", 0.0147, 0.7273, 0.7645], ["H", "2i", 0.0354, 0.0973, 0.1074], ["H", "2i", 0.0495, 0.8417, 0.3757], ["H", "2i", 0.0679, 0.1418, 0.7755], ["H", "2i", 0.0656, 0.425, 0.4084], ["H", "2i", 0.095, 0.0186, 0.6566], ["H", "2i", 0.1834, 0.9656, 0.1517], ["H", "2i", 0.2819, 0.3293, 0.5671], ["H", "2i", 0.3294, 0.9665, 0.345], ["H", "2i", 0.4169, 0.0999, 0.5338], ["Al", "2i", 0.1645, 0.6328, 0.0703], ["Al", "2i", 0.3696, 0.6039, 0.6609], ["Al", "2i", 0.4375, 0.1312, 0.9062], ["C", "2i", 0.0111, 0.0802, 0.7083], ["C", "2i", 0.0818, 0.2433, 0.3018], ["C", "2i", 0.0924, 0.0235, 0.1965], ["C", "2i", 0.127, 0.3241, 0.3993], ["C", "2i", 0.248, 0.2721, 0.4848], ["C", "2i", 0.2761, 0.0675, 0.3658], ["C", "2i", 0.3238, 0.1431, 0.4667], ["P", "2i", 0.189, 0.3909, 0.8957], ["P", "2i", 0.3496, 0.8316, 0.8609], ["P", "2i", 0.3827, 0.6418, 0.321], ["O", "2i", 0.0231, 0.3726, 0.8946], ["O", "2i", 0.1951, 0.7818, 0.9244], ["O", "2i", 0.224, 0.4665, 0.0219], ["O", "2i", 0.2299, 0.4936, 0.7486], ["O", "2i", 0.2452, 0.6561, 0.2286], ["O", "2i", 0.2668, 0.2417, 0.9128], ["O", "2i", 0.3257, 0.6485, 0.4764], ["O", "2i", 0.3488, 0.9985, 0.8131], ["O", "2i", 0.3754, 0.7668, 0.7218], ["O", "2i", 0.46, 0.4904, 0.3219], ["O", "2i", 0.4623, 0.7653, 0.9767], ["O", "2i", 0.4871, 0.7647, 0.2691], ["F", "2i", 0.3957, 0.9993, 0.0807]], "relaxed_in": "r²SCAN+rVV10", "starting_structure": "a measured one from the Crystallography Open Database"}, "ground_state": {"method": "r²SCAN+rVV10", "program": "our DFT code", "energy_above_hull_meV_per_atom": 82, "magnetic_order": "none"}, "notes_on_the_results": {"notes": ["Aligned by the mean electrostatic potential, HSE06's valence-band top lies 0.84 eV below r²SCAN+rVV10's, and its conduction-band bottom 0.41 eV above r²SCAN+rVV10's, whose gap is 3.93 eV with the supercell's settings. Unless it is said below, a deep level stays put while those edges move, so its depth changes by that edge's shift.", "At a charge of +1, one O atom nearby moves 1.8 Å, into the empty site, and then has 2 O at 1.37 to 1.61 Å, and 4 atoms have between them formed 2 O–O bonds of 1.37 to 1.42 Å. At a charge of 0, with one unpaired electron and 88% of the atoms' spin on three O, one O atom nearby moves 2.3 Å, into the empty site, and then has 1 O at 1.41 Å, and 4 atoms have between them formed 2 O–O bonds of 1.41 to 1.47 Å. At a charge of +2, with one unpaired electron and 88% of the atoms' spin on three O, one O atom nearby moves 2.2 Å, into the empty site, and then has 1 O at 1.31 Å, and 4 atoms have between them formed 2 O–O bonds of 1.31 Å. At a charge of −1, one O atom nearby moves 1.6 Å, into the empty site, and then has 2 O at 1.44 to 1.48 Å, while 2 other O atoms move 1.1 to 1.4 Å.", "By these energies the crystal can't form from F₂, H₂, N₂ and O₂ at 1000 K and 1 bar (−1.09 eV for F, −0.71 eV for H, −1.03 eV for N and −1.10 eV for O), so, of the growths that its competing phases allow, the one that needs the least of those gases is taken, whether or not it is the best. These energies put the crystal 82 meV per atom above its competing phases of other formulas, so it is taken as level with them, which narrows the chemical potentials' range or fixes them.", "At a charge of +1 the defect can capture an electron from the conduction-band bottom, which frees 2.63 eV. Its luminescence isn't settled, since with the atoms held the charge of 0 didn't stay on the defect, so these numbers are only for information. The atoms then move, by 6.0 amu^½ Å in mass-weighted distance, and give 2.30 eV to phonons, so the emission peaks at 0.33 eV. Of that relaxation, 0.23 eV is the correction for the cell's size, mostly for the ions' polarisation beyond it. The motion and its forces are only those within the cell. By the forces that set off that motion, the phonons' mean energy is 33 meV, and so the Huang–Rhys factor is 71. That makes the band 0.65 eV wide at half its height in the cold, and 0.86 eV at 300 K. The two states' parabolas cross 0.01 eV up, which is the classical barrier to capture without light. Any error in HSE06's gap passes into these energies.", "At a charge of +3 and −1 at least one starting structure didn't settle, or rearranged the whole cell, and is left out. The spin isn't settled, since with two unpaired electrons the charge of +1 lies only about 0.14 eV higher than with none.", "With the Fermi level at the valence-band top, the formation energy is 9.73 eV at a charge of +3. By these runs that charge is never stable, and in a larger cell the defect may not keep it.", "No growth is in equilibrium with so unstable a crystal. Its own atoms' chemical potentials are on average 0.08 eV higher than those that are used, and one element's may be many times that, which would shift the formation energies, but not the levels.", "The level (+2/+1) lies inside r²SCAN's own valence band, and would leave the gap if it moved with that edge to HSE06's. By this method, the last hole at a charge of +2 is bound hardly more deeply, if at all, than one that traps itself in the perfect crystal, which gains 1.27 eV with its self-interaction avoided. So it may belong or pass to the host, and that charge may not be stable. Each charge's spin was chosen at a k-point that splits degenerate levels, and in PBEsol unless another came close there, so a higher one may be the true one. Only the nearest neighbours are listed, so longer bonds may be left out. HSE06 often makes so wide a gap too narrow, by a few tenths of an eV or, in the widest, by over 2 eV, so levels may lie further from one edge or both than is given, and one just inside the true gap may be missed. The edges' error also passes into the formation energies of charged states, and of those with a shallow or localised carrier."], "on_the_method": {"known_error": "This sort of defect wasn't checked systematically, but donors' levels deeper than 0.1 eV were 0.4 eV from measured ones on average, and anion vacancies' 0.6 eV; formation energies were 0.5 eV off for Schottky and Frenkel pairs, nearly all in halides, and a like calculation of neutral oxygen vacancies was 0.8 eV off."}}, "run_times": {"this_property": ["Our DFT code, r²SCAN single point, 2 runs (74 atoms): 9 s (18 k-points) and 24 s (60 k-points) on 16 vCPUs (AMD EPYC).", "Our DFT code, r²SCAN single point with band energies, 3 runs (74 atoms): from 19 s (36 k-points, bands at 4 k-points) to 49 s (18 k-points, bands at 69 k-points) on 16 vCPUs (AMD EPYC), summing to 99 s.", "Our DFT code, HSE06 single point with band energies (74 atoms, 8 k-points, bands at 2 k-points): 6.3 min on 32 vCPUs (Intel Xeon).", "Our DFT code, r²SCAN DFPT Γ-point phonons, permittivity and Born charges with their ground state (74 atoms, 18 k-points, further k-points of its own for the field's response): 4.2 min on 16 vCPUs (AMD EPYC).", "pydefect, finite-size charge corrections, 22 runs: 2 to 3 s each on 4 vCPUs, summing to 50 s.", "Its runs, timed or not, include those on the perfect crystal, and any on an element, but not those behind its hull of competing phases."]}}